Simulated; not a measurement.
{"formula": "Cu3(AsO4)2", "space_group": "P2_1/c", "property": "Bader charges", "method": {"name": "r²SCAN+U (U = 3 eV on Cu), with Bader's analysis of the density", "program": "our DFT code", "known_error": "In our tests on over 100 crystals, our DFT code's and VASP's mean charges of an element differed by 0.01 e in the median, and by about 0.3 e at most, in perchlorates, where our DFT code's match a calculation with all the electrons."}, "notes": ["A Bader charge is not an oxidation state: in a salt it's usually smaller, and in an alloy it also counts how the atoms share the space.", "Our own script averages the atoms' charges, and gives any maximum of the density on a bond between two like atoms of a non-metal or metalloid to those atoms.", "The remaining notes are on the crystal's structure and ground state.", "In our tests on ten oxides and oxychlorides of divalent Cu, the gap in r²SCAN with a U missed measured ones by 0.4 eV on average, and was from 1.0 too narrow to 0.4 too wide.", "r²SCAN+U can choose the wrong magnetic order, or give one to a crystal that really has none."], "caution": "The crystal's structure or ground state is in some doubt; see the notes after the results.", "structure": {"cell": {"a": 6.314, "b": 8.663, "c": 11.347, "beta": 92.62}, "sites": [["Cu", "4e", 0.0911, 0.1917, 0.069], ["Cu", "4e", 0.24, 0.6596, 0.6325], ["Cu", "4e", 0.3814, 0.0271, 0.6202], ["As", "4e", 0.1043, 0.0627, 0.3494], ["As", "4e", 0.4162, 0.6162, 0.3676], ["O", "4e", 0.0433, 0.2448, 0.3942], ["O", "4e", 0.0837, 0.0673, 0.6181], ["O", "4e", 0.13, 0.0518, 0.2018], ["O", "4e", 0.205, 0.6356, 0.4541], ["O", "4e", 0.3293, 0.5015, 0.9179], ["O", "4e", 0.3428, 0.657, 0.2244], ["O", "4e", 0.3939, 0.2423, 0.0825], ["O", "4e", 0.484, 0.0702, 0.8669]], "relaxed_in": "r²SCAN+U (U = 3 eV on Cu)", "starting_structure": "a measured one from the Crystallography Open Database"}, "values": {"mean_charges_e": {"Cu": 1.31, "As": 2.85, "O": -1.2}, "mean_basin_volumes_Å3": {"Cu": 10.1, "As": 7.5, "O": 13.7}}, "ground_state": {"method": "r²SCAN+U", "program": "our DFT code", "energy_above_hull_meV_per_atom": 0, "magnetic_order": "antiferromagnetic"}, "notes_on_the_results": {"notes": ["The remaining notes are on the crystal's structure and ground state.", "In rougher runs, whose k-points may differ, another magnetic order lies only 2.9 meV per Cu above the one that is given, and has a gap in r²SCAN+U that is about 0.3 eV narrower."]}, "run_times": {"this_property": ["Our DFT code, r²SCAN+U single point with Bader charges (104 atoms, 30 k-points, spin-polarised): 12 min on 16 vCPUs (AMD EPYC)."]}}